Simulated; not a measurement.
{"formula": "Sr3Ce2ThN6", "space_group": "C2/m", "property": "orbital make-up of the electronic states", "method": {"name": "r²SCAN, with Löwdin's projections of the states", "program": "our DFT code", "known_error": "In our tests on 61 crystals, our DFT code and VASP agreed within 0.05 eV on a centre and 1 point on a share nine times in ten, but another choice of orbitals often changes a share by 10 to 60% of itself, and typically moves a centre by 0.1 eV, or by 0.3 for an early metal's d and 0.7 for a metal's p."}, "notes": ["Our DFT code projects the states on free atoms' orbitals, made orthogonal by Löwdin's method, and our own script averages over energy, so counts and shares are approximate.", "A shell's centre is the mean energy of the middle 80% of its filled states, over all its element's atoms, and its marks are the means around their 10% and 90% points. Its count includes its share of the bonds, so a formally empty shell has one too.", "What a shell has below the lowest energy that is counted, as in the 2s bands of N, O and F, is left out, so its count can be short.", "Energies are from the valence-band top, and states are counted down to −12 eV. A shell may have gaps between its marks, so its centre is a mean and needn't be a level. Weight in a distant band can pull a mark far out, and the centre too.", "The shares of the highest filled and the lowest empty state are means over any states that are degenerate with them. Those within 0.3 eV can differ, since a flatter band nearby can outweigh that state.", "In reality the 5f states of Th are much changed by spin–orbit coupling and by correlation, which are left out, so their figures are only a rough guide.", "The rest of the states lies in shells that aren't named, such as most elements' outer s, or in no orbital, as between the atoms. Most metals' empty p shells aren't projected on, so their neighbours' counts and shares take in part of that weight.", "The empty d shell of Sr is projected on for the shares, and not for the counts.", "The d shells of Sr, Ce and Th are wide enough to take in part of the neighbours' states, so their weight in the filled states can be too high.", "The f shell of Th is empty in the free atom, so its count is mixed in from other states, and its weight in the filled states depends much on the projection.", "These states are calculated without spin–orbit coupling, which would split Ce 4f, Th 5f and Th 6d.", "The remaining notes are on the crystal's structure and ground state.", "The gap in r²SCAN is typically 20 to 30% too narrow, by our tests.", "With spin–orbit coupling a gap in r²SCAN is usually too narrow, so it needn't be nearer the real one than the gap without."], "values": {"filled_shells": {"Ce 5d": {"electrons_per_atom": 1.8, "centre_eV": -1.77, "lower_mark_eV": -7.0, "upper_mark_eV": -0.7}, "Ce 4f": {"electrons_per_atom": 0.9, "centre_eV": -0.75, "lower_mark_eV": -1.8, "upper_mark_eV": -0.3}, "Th 6d": {"electrons_per_atom": 1.9, "centre_eV": -1.84, "lower_mark_eV": -7.2, "upper_mark_eV": -0.8}, "Th 5f": {"electrons_per_atom": 0.7, "centre_eV": -0.99, "lower_mark_eV": -5.8, "upper_mark_eV": -0.3}, "N 2p": {"electrons_per_atom": 4.2, "centre_eV": -1.21, "lower_mark_eV": -2.3, "upper_mark_eV": -0.3}}, "shares_within_0.3_eV_of_the_valence_band_top_percent": {"N 2p": 74, "Ce 4f": 7, "Sr 4d": 6, "Th 5f": 2, "Ce 5d": 2, "Th 6d": 1, "the rest": 8}, "shares_within_0.3_eV_of_the_conduction_band_bottom_percent": {"Ce 4f": 87, "Sr 4d": 7, "Ce 5d": 3, "Th 6d": 2, "N 2p": 1, "the rest": 1}, "shares_of_the_highest_filled_state_percent": {"N 2p": 86, "Ce 4f": 2, "Th 5f": 1, "the rest": 12}, "shares_of_the_lowest_empty_state_percent": {"Ce 4f": 76, "Sr 4d": 13, "Ce 5d": 5, "Th 6d": 4, "N 2p": 1, "the rest": 1}}, "structure": {"cell": {"a": 6.353, "b": 11.003, "c": 6.381, "beta": 109.37}, "sites": [["Sr", "2a", 0, 0, 0], ["Sr", "4g", 0, 0.3313, 0], ["Ce", "4h", 0, 0.1664, 0.5], ["Th", "2d", 0, 0.5, 0.5], ["N", "4i", 0.2316, 0, 0.7084], ["N", "8j", 0.2383, 0.3312, 0.7084]], "relaxed_in": "r²SCAN", "starting_structure": "a calculated one from the Alexandria database"}, "ground_state": {"method": "r²SCAN", "program": "our DFT code", "energy_above_hull_meV_per_atom": 3, "magnetic_order": "none"}, "repeats": [{"of": "the analysis of the shells", "report": ["Our own script projected VASP's r²SCAN states of our DFT code's structure on free atoms' orbitals, made orthogonal by Löwdin's method, so counts and shares are approximate.", "Filled states per atom, of the shells that this analysis covers, with their centre, and in brackets their mean energies around the 10% and the 90% mark: Ce 5d, 1.8 electrons at −1.78 eV (−7.17 to −0.66); Ce 4f, 1.0 electrons at −0.75 eV (−1.84 to −0.31); Th 6d, 1.9 electrons at −1.87 eV (−7.39 to −0.78); Th 5f, 0.6 electrons at −0.99 eV (−5.92 to −0.33); N 2p, 4.2 electrons at −1.20 eV (−2.26 to −0.34).", "Energies are from the valence-band top, and states are counted down to −12 eV. A shell may have gaps between its marks, and a little weight in a distant band can pull either one far out. The d shells of Ce and Th are wide enough to take in part of their neighbours' states, so their counts can be too high. The f shell of Th is empty in the free atom, so what is counted in it is mixed in from other states, and depends much on the projection."]}, {"of": "the analysis of the band edges", "report": ["Our own script projected VASP's r²SCAN states of our DFT code's structure on free atoms' orbitals, made orthogonal by Löwdin's method, so counts and shares are approximate.", "States within 0.3 eV of the valence-band top: 74% N 2p, 7% Ce 4f, 6% Sr 4d, 2% Ce 5d, 2% Th 5f, 1% Th 6d and 8% in other orbitals. The highest filled state itself is 86% N 2p, 2% Ce 4f, 1% Th 5f and 12% in other orbitals. The d shell of Sr is wide enough to take in part of its neighbours' states, so its share can be too high.", "States within 0.3 eV of the conduction-band bottom: 88% Ce 4f, 7% Sr 4d, 2% Ce 5d, 2% Th 6d and 1% N 2p. The lowest empty state itself is 79% Ce 4f, 11% Sr 4d, 4% Ce 5d, 4% Th 6d and 1% N 2p.", "The analysis covers only Sr 4d, Ce 5d, Ce 4f, Th 6d, Th 5f and N 2p, so any other shell, such as the s of Sr, Ce and Th, counts among the other orbitals, however large its part.", "In reality the 5f states of Th are much changed by spin–orbit coupling and by correlation, which are left out, so their figures are only a rough guide."]}], "run_times": {"this_property": ["Our DFT code, r²SCAN single point with density of states, 2 runs (12 atoms, 100 k-points, 1,089-point k-mesh for the density of states): 26 to 32 s each on 16 vCPUs (AMD EPYC).", "Of these, the runs added for the analysis of the shells (methods run: r²SCAN) used 8.5 vCPU-minutes.", "Of these, the runs added for the analysis of the band edges (methods run: r²SCAN) used 6.9 vCPU-minutes.", "A calculation may also rest on runs that weren't added for it."]}}